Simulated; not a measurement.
{"formula": "LaZnIn", "space_group": "P6_3mc", "property": "relaxed structure and formation energy", "method": {"name": "r²SCAN", "program": "dft", "known_error": "On alloys and other crystals with few anions or none in our tests, it missed measured formation enthalpies by 0.05 eV per atom and volumes by 1.5% on average. Its competing phases and elements may have used any of our builds. Put on one zero, their energies agreed within 0.13 meV per atom in nine of ten, but about one magnetic run in fifty ended in another state."}, "notes": ["A learned potential took the relaxation's first steps, and DFT finished it. No distortion of lower symmetry was looked for, except any that an order of spins or orbitals brings, so the crystal may be unstable against one.", "The states at the Fermi level are averaged over about 0.1 eV.", "The formation energy is relative to double hcp La, hcp Zn and tetragonal In."], "structure": {"cell": {"a": 4.774, "c": 7.844}, "sites": [["La", "2a", 0, 0, 0], ["Zn", "2b", "1/3", "2/3", 0.1997], ["In", "2b", "1/3", "2/3", 0.7759]], "relaxed_in": "r²SCAN", "before_relaxation": {"source": "a calculated one from the Open Quantum Materials Database", "space_group": "P6_3mc", "cell": {"a": 4.803, "c": 7.771}, "sites": [["La", "2a", 0, 0, 0], ["Zn", "2b", "1/3", "2/3", 0.202], ["In", "2b", "1/3", "2/3", 0.7762]]}}, "values": {"formation_energy_eV_per_atom": -0.6, "energy_above_hull_meV_per_atom": 0, "cohesive_energy_eV_per_atom": 3.2, "band_gap_eV": 0.0, "states_at_fermi_level_per_eV_per_atom": 0.1, "unenhanced_sommerfeld_coefficient_mJ_per_K2_per_mol_of_atoms": 0.23, "density_g_per_cm3": 6.85, "volume_Å3_per_atom": 25.8, "magnetic_order": "none", "dimensions_of_bonding": 3, "is_polar": true, "nearest_neighbours_Å": {"Zn–In": 2.82, "La–Zn": 3.17}, "neighbours": {"La": "6 Zn (3 at 3.17 and 3 at 3.63 Å), 6 In (3 at 3.27 and 3 at 3.50 Å) and 2 La at 3.92 Å", "Zn": "4 In (3 at 2.82 and 1 at 3.32 Å) and 6 La (3 at 3.17 and 3 at 3.63 Å)", "In": "4 Zn (3 at 2.82 and 1 at 3.32 Å) and 6 La (3 at 3.27 and 3 at 3.50 Å)"}, "lowest_mixture_of_other_formulas": [{"formula": "La4Zn3In5", "space_group": "Pm", "share_of_atoms": 0.8, "formation_energy_eV_per_atom": -0.613, "structure_is_by_analogy": true}, {"formula": "LaZn2", "space_group": "Imma", "share_of_atoms": 0.2, "formation_energy_eV_per_atom": -0.4, "structure_is_from": "the Materials Project"}], "energy_above_that_mixture_meV_per_atom": -29}, "notes_on_the_results": {"notes": ["The hull is built from a list of measured and predicted phases of these elements, in the same method. Most of those were relaxed by a learned potential and then loosely by DFT, which in a few left the potential's cell as it was. Where a further search of such a phase's structure and magnetic order ended lower and lowers the hull, that result counts.", "Another structure of this formula, one built by analogy with a form of LaZnAl, in space group C2/m, lies 37 meV per atom above the crystal.", "The relaxed crystal is itself among the listed phases, one from our own calculations.", "No lower state came from starting with parallel spins.", "It has no gap, as the valence and conduction bands overlap, by at least 0.49 eV."]}, "run_times": {"relaxation_and_ground_state": ["The learned potential PET-MAD, first guess at the structure, which DFT may not use (6 atoms): 9 s on 4 vCPUs (AMD EPYC).", "r²SCAN single point, 5 runs (6 atoms): from 11 s (320 k-points, light settings) to 22 s (320 k-points, spin-polarised, light settings) on 4 vCPUs (Intel Xeon), summing to 88 s.", "r²SCAN relaxation (6 atoms, 320 k-points, 6 steps): 23 s on 4 vCPUs (Intel Xeon).", "r²SCAN single point with band energies, 3 runs (6 atoms, 320 k-points): from 10 s (bands at 16 k-points) to 22 s (bands at 138 k-points) on 4 vCPUs (Intel Xeon), summing to 42 s.", "r²SCAN single point with band energies (6 atoms, 320 k-points, bands at 358 k-points): 24 s on 16 vCPUs (Intel Xeon).", "Together these used 17 vCPU-minutes."]}}